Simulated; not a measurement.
{"material": "amorphous Hf₈₈Mg₁₂ oxide", "family": "amorphous high-κ oxides", "design": {"base": "Hf", "second": "Mg", "second_percent": 12, "third": null, "third_percent": 0, "fourth": null, "fourth_percent": 0, "nitrogen": 0}, "nominal_atomic_percent": {"Hf": 30.56, "Mg": 4.17, "O": 65.28}, "method": "One cell of this glass, which learned potentials quenched from the melt and DFT then relaxed. One cell's values scatter about the glass's. Springs kept the hot anions from pairing. So fast a quench leaves more disorder than a real glass has, and the composition may really crystallise or unmix. VASP then calculated the cells in r²SCAN+rVV10 at one k-point, without spin. A cell counts as relaxed if no force is over 0.15 eV/Å. A learned potential proposes how the ions follow a strain or a field, and directions in which it slides are pinned. That can leave one cell's modulus a fifth too high. The moduli are Voigt's averages, an upper bound. Neighbours are counted within 1.32 times the cation's usual distance to its three nearest anions, and their means are over the cations. The mean bond length averages each kind of bond's median. The formation energy is from the elements' crystals and molecules, whose runs had their own cutoff and k-meshes, with no correction. The electrons' responses are plain r²SCAN's. The spectrum is of independent electrons on a finer mesh, with the empty bands raised by HSE06's shift. Tauc's line is fitted where α is 30,000 to 200,000 per cm, and no gap is given where it ends well below the cells' lowest transitions. The index is at 633 nm, from ε∞ in a finite field, with that spectrum's dispersion.", "check_against_measurements": {"summary": "Against measurements on dense films and bulk glasses of oxides and oxynitrides, this method's mean error, and its root-mean-square error in a change, were: density 1% low and 5% (45 cases); Young's modulus 18% low and 21% (29 cases); index 1% high and 3% (34 cases); dielectric constant κ 3% low and 37% (76 cases); Tauc gap 13% low and 23% (31 cases, and 1 with no value). Over amorphous materials of all sorts, they were 1% high and 2% for 50 bond lengths, and 1% high and 13% for 53 coordination numbers. No formation energy or thermal conductivity was compared.", "properties": {"density": {"bar": "met", "least_change_taken_as_resolved": "12%"}, "Young's modulus": {"bar": "missed, with an error in a change of 21% (23% among films), against a bar of 11% and 64% for predicting no change", "least_change_taken_as_resolved": "26%"}, "refractive index": {"bar": "missed, with an error in a change of 4.1% among films, against a bar of 3.5% and 19% for predicting no change", "least_change_taken_as_resolved": "7%"}, "dielectric constant κ": {"bar": "missed, with an error in a change of 37% (45% among films), against a bar of 15% and 90% for predicting no change", "least_change_taken_as_resolved": "57%"}, "Tauc gap": {"bar": "missed, with an error in a change of 23%, against a bar of 9% and 39% for predicting no change", "least_change_taken_as_resolved": "26%"}, "mean bond length": {"bar": "missed, with an error in a change of 2.7% among films, against a bar of 2% and 22% for predicting no change", "least_change_taken_as_resolved": "4%"}, "mean coordination number": {"bar": "missed, with an error in a change of 13% (15% among films), against a bar of 10% and 69% for predicting no change", "least_change_taken_as_resolved": "17%"}}}, "atoms_in_the_cell": {"Hf": 30, "Mg": 4, "O": 64}, "density_g_per_cm3": 9.117, "youngs_modulus_gpa": 137.915, "mean_coordination": 6.118, "mean_bond_length_angstrom": 2.087, "formation_energy_ev_per_atom": -3.661, "static_dielectric_constant": 20.768, "refractive_index": 2.074, "tauc_gap_ev": 5.556, "bulk_modulus_gpa": 115.385, "shear_modulus_gpa": 53.012, "electronic_dielectric_constant": 4.18, "hse06_gap_between_levels_at_gamma_ev": 5.602, "failures": [], "structure_from_the_learned_potential": {"cubic_cell_side_angstrom": 10.598, "positions_angstrom": {"Hf": [[9.911, 1.449, 3.305], [8.365, 6.257, 6.947], [7.591, 10.28, 8.179], [2.292, 10.25, 0.606], [5.748, 8.272, 0.462], [1.821, 3.071, 6.571], [1.881, 2.493, 9.747], [1.237, 6.408, 5.456], [8.198, 5.95, 0.265], [4.142, 0.729, 7.774], [2.514, 0.501, 4.622], [5.218, 9.28, 5.365], [6.735, 3.333, 7.761], [6.586, 1.537, 5.194], [9.641, 8.911, 5.259], [0.215, 7.764, 2.012], [7.556, 9.373, 2.88], [3.614, 7.776, 3.116], [9.603, 10.504, 0.212], [7.495, 6.125, 3.352], [2.322, 2.701, 2.528], [5.17, 0.699, 1.799], [0.383, 0.334, 7.153], [2.825, 5.654, 8.405], [9.227, 3.427, 5.626], [10.522, 7.805, 9.178], [5.387, 4.1, 0.663], [4.893, 5.301, 5.59], [2.667, 5.599, 0.84], [5.704, 7.542, 8.047]], "Mg": [[7.961, 2.521, 0.228], [10.454, 4.513, 1.688], [2.77, 8.68, 8.17], [10.024, 4.31, 8.913]], "O": [[0.521, 2.093, 8.169], [0.756, 10.015, 5.314], [1.348, 4.271, 8.536], [9.213, 10.086, 6.905], [6.058, 2.283, 1.066], [7.954, 2.058, 6.634], [10.068, 7.262, 6.514], [9.221, 6.194, 8.821], [7.245, 7.538, 1.68], [3.059, 10.404, 9.304], [5.984, 1.386, 8.173], [3.856, 4.69, 9.943], [6.702, 3.804, 9.691], [5.703, 5.42, 3.875], [3.746, 4.131, 1.982], [6.118, 9.225, 9.229], [9.016, 1.386, 1.548], [1.267, 0.779, 2.878], [5.719, 3.312, 5.926], [6.863, 4.999, 1.562], [9.229, 4.14, 0.103], [0.314, 3.194, 3.014], [2.318, 0.923, 6.63], [9.178, 5.844, 2.344], [0.655, 9.059, 0.176], [7.526, 8.025, 7.28], [3.04, 6.377, 4.438], [8.858, 10.437, 4.126], [3.765, 1.208, 3.101], [5.529, 8.457, 3.441], [3.17, 4.698, 6.585], [6.528, 6.746, 9.866], [6.796, 10.302, 6.132], [0.731, 0.972, 10.557], [2.015, 7.065, 7.149], [8.049, 7.915, 4.288], [3.962, 7.278, 8.986], [3.276, 2.515, 8.26], [9.858, 7.057, 0.377], [8.961, 9.134, 9.402], [9.388, 9.297, 1.92], [2.077, 8.668, 2.14], [3.334, 9.263, 4.529], [1.291, 6.014, 2.163], [6.711, 9.998, 1.129], [4.581, 0.747, 5.628], [6.309, 0.393, 3.495], [6.24, 5.458, 7.321], [3.112, 1.627, 0.72], [0.286, 7.641, 4.11], [5.151, 7.286, 6.014], [1.62, 6.535, 9.881], [4.214, 9.631, 1.061], [0.909, 9.299, 8.159], [0.043, 1.973, 5.582], [2.487, 2.702, 4.647], [8.649, 4.188, 7.489], [8.393, 1.018, 9.521], [0.466, 4.578, 5.851], [4.406, 9.293, 7.261], [4.228, 6.889, 1.331], [1.502, 3.775, 0.696], [8.337, 5.287, 5.109], [8.229, 2.528, 4.127]]}}, "structure_relaxed_by_dft": {"cubic_cell_side_angstrom": 10.566, "positions_angstrom": {"Hf": [[9.897, 1.408, 3.303], [8.34, 6.23, 6.927], [7.563, 10.254, 8.154], [2.258, 10.228, 0.661], [5.713, 8.245, 0.443], [1.818, 3.062, 6.563], [1.903, 2.487, 9.727], [1.225, 6.395, 5.441], [8.177, 5.932, 0.248], [4.129, 0.708, 7.757], [2.523, 0.493, 4.609], [5.204, 9.244, 5.337], [6.714, 3.324, 7.734], [6.571, 1.525, 5.167], [9.591, 8.889, 5.253], [0.202, 7.733, 2.014], [7.526, 9.353, 2.855], [3.613, 7.726, 3.107], [9.568, 10.475, 0.204], [7.472, 6.117, 3.324], [2.328, 2.704, 2.534], [5.147, 0.702, 1.768], [0.375, 0.347, 7.131], [2.82, 5.644, 8.378], [9.2, 3.418, 5.588], [10.489, 7.775, 9.136], [5.376, 4.118, 0.67], [4.87, 5.273, 5.556], [2.645, 5.582, 0.832], [5.68, 7.513, 8.009]], "Mg": [[7.939, 2.524, 0.247], [10.421, 4.486, 1.693], [2.76, 8.66, 8.177], [9.992, 4.259, 8.882]], "O": [[0.526, 2.108, 8.142], [0.734, 10.009, 5.27], [1.354, 4.268, 8.526], [9.181, 10.061, 6.889], [6.039, 2.299, 1.067], [7.931, 2.045, 6.603], [10.04, 7.255, 6.527], [9.187, 6.159, 8.795], [7.227, 7.523, 1.658], [3.044, 10.389, 9.296], [5.969, 1.385, 8.149], [3.836, 4.66, 9.908], [6.697, 3.82, 9.661], [5.677, 5.414, 3.839], [3.742, 4.124, 1.978], [6.08, 9.209, 9.187], [8.976, 1.37, 1.555], [1.286, 0.755, 2.817], [5.703, 3.302, 5.896], [6.882, 4.972, 1.57], [9.215, 4.121, 0.11], [0.31, 3.171, 3.025], [2.312, 0.903, 6.617], [9.176, 5.846, 2.341], [0.65, 9.039, 0.169], [7.499, 8.002, 7.249], [3.031, 6.331, 4.434], [8.796, 10.418, 4.13], [3.76, 1.21, 3.092], [5.522, 8.401, 3.423], [3.165, 4.681, 6.574], [6.508, 6.72, 9.827], [6.768, 10.27, 6.124], [0.723, 0.986, 10.528], [2.014, 7.058, 7.129], [8.016, 7.902, 4.272], [3.959, 7.262, 8.998], [3.277, 2.509, 8.218], [9.82, 7.053, 0.369], [8.922, 9.102, 9.374], [9.377, 9.285, 1.931], [2.068, 8.623, 2.14], [3.326, 9.218, 4.5], [1.287, 5.986, 2.169], [6.685, 9.976, 1.104], [4.561, 0.736, 5.61], [6.261, 0.368, 3.48], [6.22, 5.443, 7.292], [3.127, 1.633, 0.719], [0.268, 7.618, 4.111], [5.131, 7.254, 5.981], [1.606, 6.531, 9.849], [4.186, 9.587, 1.069], [0.905, 9.279, 8.133], [0.045, 1.961, 5.563], [2.476, 2.689, 4.639], [8.628, 4.165, 7.453], [8.377, 1.037, 9.481], [0.464, 4.572, 5.849], [4.377, 9.247, 7.227], [4.229, 6.844, 1.323], [1.499, 3.76, 0.708], [8.317, 5.277, 5.083], [8.208, 2.509, 4.096]]}}, "run_times": ["melt and quench on the learned potential PET-MAD-S 1.6 (with VASP's single points, to correct its pressure), 6 runs (98 to 101 atoms): 4,828 to 11,473 s each on 4 vCPUs (AMD EPYC).", "r²SCAN+rVV10 relaxation in VASP, 6 runs (98 to 101 atoms): 260 to 1,437 s each on 16 vCPUs (AMD EPYC, Intel Xeon).", "r²SCAN response to a field in VASP, 4 runs (98 to 101 atoms): 741 to 1,933 s each on 16 vCPUs (AMD EPYC, Intel Xeon).", "r²SCAN+rVV10 force constants in VASP, 4 runs (98 to 101 atoms): 508 to 919 s each on 16 vCPUs (AMD EPYC).", "r²SCAN+rVV10 elastic constants in VASP, 6 runs (98 to 101 atoms): 874 to 1,137 s each on 16 vCPUs (AMD EPYC, Intel Xeon).", "HSE06 levels in VASP, 4 runs (98 to 101 atoms): 220 to 315 s each on 16 vCPUs (AMD EPYC).", "r²SCAN optical spectrum in VASP, 4 runs (98 to 101 atoms): 476 to 758 s each on 16 vCPUs (AMD EPYC)."]}